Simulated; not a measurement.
{"formula": "Nb2Ir2GaSb", "space_group": "I-42d", "property": "lattice thermal conductivity", "of": {"temperature_K": 600}, "method": {"name": "the phonons' Boltzmann equation with three-phonon, four-phonon and isotope scattering, and wave-like tunnelling between branches, on forces from r²SCAN", "program": "The DFT code, phono3py 4.13 and FourPhonon 1.3, with our own scripts for the force constants", "known_error": "In our test of r²SCAN near 300 K on 44 crystals that are bonded in three dimensions, it lay typically 13% above single crystals' measured values and 50% above polycrystals', and one in ten was off by a factor of 2."}, "notes": ["The crystal is taken as perfectly ordered, and any mixing of its elements on one kind of site, as in a solid solution, would usually lower the conductivity, and greatly if their masses differ widely.", "The conductivity is a mean over directions, for the perfect lattice as it is at 0 K, whether or not that survives to this temperature.", "The force constants were fitted to the forces in 118 randomly displaced supercells, with Born charges found by perturbation theory with r²SCAN.", "The strongest bonds set the cubic forces' share, which says little of a loosely held atom.", "The carriers' medians are weighted by the heat that each mode carries, and that of the free path needn't be the product of the other two. These medians follow whichever modes still carry the heat, so more scattering can raise them.", "Branches are counted from the lowest at each wavevector.", "The phonons' mesh has 810 wavevectors, and a listed mode's share of the heat is that of all its equivalent wavevectors together. The modes nearest Γ also stand for the longer waves that the mesh misses, so their shares, and those of the lowest frequencies, depend on the mesh.", "Tunnelling between branches is in the conductivity, and is left out of the shares of the heat and of the medians.", "Wavevectors q are in the reciprocal axes of the conventional cell.", "The values leave out spin–orbit coupling.", "The remaining notes are on the crystal's structure and ground state.", "In an intermetallic compound, boride, carbide or silicide of a transition metal, the gap in r²SCAN can be too wide as well as too narrow."], "values": {"conductivity_W_per_m_K": 9.0, "conductivity_by_axis_W_per_m_K": {"a": 9.3, "b": 9.3, "c": 8.5}, "isotopically_pure_conductivity_W_per_m_K": 9.0, "conductivity_in_100_nm_grains_W_per_m_K": 5.8, "conductivity_by_axis_within_one_100_nm_grain_W_per_m_K": {"a": 6.0, "b": 6.0, "c": 5.4}, "frequency_below_which_heat_is_carried_in_100_nm_grains_cm-1": {"50%": 83, "90%": 162}, "percent_of_heat_by_the_lowest_three_branches_in_100_nm_grains": 58, "lattice_thermal_diffusivity_mm2_per_s": 4.2, "isochoric_heat_capacity_MJ_per_m3_K": 2.15, "heat_carriers": {"median_free_path_nm": 43, "median_speed_km_per_s": 2.5, "median_lifetime_ps": 13, "percent_of_heat_capacity_that_carries_half_the_heat": 1.7}, "frequency_below_which_heat_is_carried_cm-1": {"50%": 66, "90%": 143}, "percent_of_heat_by_frequency_cm-1": {"0 to 20": 8, "20 to 40": 19, "40 to 60": 18, "60 to 80": 17, "80 to 100": 14, "100 to 120": 8, "120 to 140": 6, "140 to 160": 4, "160 to 180": 3, "over 180": 4}, "percent_of_heat_by_branch": {"1": 24, "2": 20, "3": 27, "4": 3, "5": 2, "6": 1, "7 to 36": 23}, "modes_that_carry_the_most_heat": [{"branch": 3, "at": "q = (1/9, 0, 0)", "equivalent_wavevectors": 4, "frequency_cm-1": 30, "speed_km_per_s": 4.9, "lifetime_ps": 82, "percent_of_heat": 4.0}, {"branch": 3, "at": "q = (1/9, 0, 1/5)", "equivalent_wavevectors": 8, "frequency_cm-1": 42, "speed_km_per_s": 5.0, "lifetime_ps": 38, "percent_of_heat": 3.1}, {"branch": 1, "at": "q = (1/9, 0, 0)", "equivalent_wavevectors": 4, "frequency_cm-1": 17, "speed_km_per_s": 2.8, "lifetime_ps": 140, "percent_of_heat": 2.1}, {"branch": 2, "at": "q = (1/9, 0, 0)", "equivalent_wavevectors": 4, "frequency_cm-1": 17, "speed_km_per_s": 2.8, "lifetime_ps": 140, "percent_of_heat": 2.1}, {"branch": 3, "at": "q = (0, 0, 1/5)", "equivalent_wavevectors": 2, "frequency_cm-1": 27, "speed_km_per_s": 4.9, "lifetime_ps": 94, "percent_of_heat": 2.0}, {"branch": 2, "at": "q = (1/9, 0, 1/5)", "equivalent_wavevectors": 8, "frequency_cm-1": 23, "speed_km_per_s": 2.8, "lifetime_ps": 74, "percent_of_heat": 1.9}, {"branch": 3, "at": "q = (1/9, 1/9, 1/5)", "equivalent_wavevectors": 8, "frequency_cm-1": 53, "speed_km_per_s": 5.0, "lifetime_ps": 23, "percent_of_heat": 1.7}, {"branch": 3, "at": "q = (1/9, 1/9, 0)", "equivalent_wavevectors": 4, "frequency_cm-1": 44, "speed_km_per_s": 5.0, "lifetime_ps": 37, "percent_of_heat": 1.6}], "heat_capacity_weighted_anharmonic_linewidth_percent_of_frequency": 0.68, "cubic_forces_at_classical_thermal_displacements_percent_of_harmonic": 17, "four_phonon_percent_of_heat_carrying_phonons_scattering": 7, "tunnelling_percent_of_conductivity": 4}, "structure": {"cell": {"a": 6.107, "c": 12.198}, "sites": [["Nb", "8c", 0, 0, 0.2445], ["Ir", "8d", 0.2458, 0.25, 0.125], ["Ga", "4a", 0, 0, 0], ["Sb", "4b", 0, 0, 0.5]], "relaxed_in": "r²SCAN", "starting_structure": "a calculated one from the Open Quantum Materials Database"}, "ground_state": {"method": "r²SCAN", "program": "dft", "energy_above_hull_meV_per_atom": 0, "magnetic_order": "none"}, "notes_on_the_results": {"notes": ["The conductivity would be 8% higher without four-phonon scattering, and 1% lower in the relaxation-time approximation.", "Our own correction for the longest sound waves, which phono3py's mesh samples poorly, gives 10% of the conductivity.", "The grains' walls are taken to scatter every phonon. The conductivity in grains includes 0.38 W/(m K) of tunnelling, which was calculated again with the walls' scattering added to the modes' widths. The values by axis within one grain include tunnelling.", "Tunnelling isn't calculated again for the mean values without four-phonon scattering and with one isotope of each element, but is held at 0.38 W/(m K).", "By the fitted force constants, the lowest optical mode at Γ is 105 cm⁻¹, with 66% of its kinetic energy on Ir and 31% on Sb; and the lowest mode of the waves that double the cell, at the zone-boundary point q = (0, 0, 1), is 70 cm⁻¹, moving the atoms mostly perpendicular to c, with 55% of its kinetic energy on Ir, 18% on Nb and 17% on Sb. A mode can be low because its atoms are heavy, so these shares needn't show which atom is held most loosely.", "A separate calculation of its harmonic spectrum, by frozen waves, found no imaginary mode at its own wavevectors."]}, "run_times": {"this_property": ["Drawing of randomly displaced supercells: 2 s on 4 vCPUs (AMD EPYC).", "r²SCAN single point, 112 runs: from 11 s (36 atoms, 12 k-points) to 39 s (60 atoms, 16 k-points) on 16 vCPUs (AMD EPYC), summing to 37 min.", "r²SCAN single point, 10 runs (36 atoms, 9 k-points): 27 to 36 s each on 4 vCPUs (AMD EPYC), summing to 5.6 min.", "r²SCAN DFPT permittivity and Born charges with their ground state (12 atoms, 200 k-points, further k-points of its own for the field's response): 66 s on 16 vCPUs (AMD EPYC).", "phono3py and FourPhonon, phonon Boltzmann transport with three-phonon scattering and randomly sampled four-phonon processes, after a fit of force constants to given forces (12 atoms, 810 three-phonon q-points): 4.8 min on 16 vCPUs (AMD EPYC).", "Together these used 12 vCPU-hours."]}}